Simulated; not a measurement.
{"material": "amorphous As₃₈S₆₂", "family": "infrared chalcogenide glasses", "design": {"base": "As", "second": "S", "second_percent": 62, "third": null, "third_percent": 0, "fourth": null, "fourth_percent": 0}, "nominal_atomic_percent": {"As": 38.0, "S": 62.0}, "method": "One cell of this glass, which learned potentials quenched from the melt and DFT then relaxed. One cell's values scatter about the glass's. The melts were cooled under a load, which was chosen to bring six trial glasses near their measured densities. So fast a quench leaves more disorder than a real glass has, and the composition may really crystallise or unmix. VASP then calculated the cells in r²SCAN+rVV10 at one k-point, without spin. A learned potential proposes how the ions follow a strain or a field, and directions in which it slides are pinned. That can leave one cell's modulus a fifth too high. The moduli are Voigt's averages, an upper bound. Neighbours are counted within 0.4 Å of the sum of their covalent radii but not across four-membered rings, and their means are over the atoms. The mean bond length averages each kind of bond's median. The formation energy is from the elements' crystals and molecules, with no correction. The electrons' responses are plain r²SCAN's. The spectrum is of independent electrons on a finer mesh, with the empty bands raised by HSE06's shift. Tauc's line is fitted where α is 100,000 to 400,000 per cm. The index is at 1550 nm, from that spectrum alone. The index leaves out the defects' absorption, below the Tauc gap or under 0.25 eV in r²SCAN. A nearly gapless cell's index can be a fifth from the others'.", "check_against_measurements": {"summary": "Against measurements on chalcogenide films and glasses, this method's mean error, and its root-mean-square error in a change, were: density 3% low and 4% (32 cases, and 1 with no value); Young's modulus 14% low and 20% (32 cases); index 7% high and 11% (18 cases); dielectric constant κ 4% high and 24% (8 cases, and 2 with no value); Tauc gap 22% low and 29% (27 cases). Over amorphous materials of all sorts, they were 1% high and 2% for 50 bond lengths, and 1% high and 13% for 53 coordination numbers. Between like materials the Tauc gap did no better than predicting no change. There were too few cases to judge dielectric constant κ. No formation energy or thermal conductivity was compared.", "properties": {"density": {"bar": "met", "least_change_taken_as_resolved": "10%"}, "Young's modulus": {"bar": "missed, with an error in a change of 20%, against a bar of 13% and 44% for predicting no change", "least_change_taken_as_resolved": "22%"}, "refractive index": {"bar": "missed, with an error in a change of 11%, against a bar of 3.5% and 22% for predicting no change", "least_change_taken_as_resolved": "13%"}, "mean bond length": {"bar": "missed, with an error in a change of 2.7% among films, against a bar of 2% and 22% for predicting no change", "least_change_taken_as_resolved": "4%"}, "mean coordination number": {"bar": "missed, with an error in a change of 13% (15% among films), against a bar of 10% and 69% for predicting no change", "least_change_taken_as_resolved": "17%"}}, "failed": {"Tauc gap, between like materials": "an error in a change of 29%, against a bar of 9% and 24% for predicting no change"}}, "atoms_in_the_cell": {"As": 38, "S": 62}, "density_g_per_cm3": 3.095, "mean_coordination": 2.38, "mean_bond_length_angstrom": 2.274, "formation_energy_ev_per_atom": -0.072, "failures": ["It gave no elastic constants. They came out unstable, which this method's noise can cause."], "structure_from_the_learned_potential": {"cubic_cell_side_angstrom": 13.671, "positions_angstrom": {"As": [[1.402, 6.985, 3.503], [5.071, 0.036, 12.848], [12.551, 4.515, 6.886], [11.014, 2.761, 1.292], [11.102, 11.267, 1.714], [0.017, 6.674, 0.349], [1.237, 0.166, 7.281], [7.521, 4.983, 2.39], [9.707, 4.947, 9.544], [3.454, 2.247, 3.97], [8.066, 2.795, 6.997], [6.577, 8.22, 8.064], [12.109, 10.894, 10.946], [8.503, 10.449, 11.326], [1.227, 0.321, 1.763], [8.447, 5.837, 12.647], [2.911, 7.662, 9.697], [2.333, 4.997, 11.975], [12.901, 7.814, 7.802], [4.307, 12.142, 1.994], [12.206, 5.945, 11.235], [5.151, 5.227, 8.086], [8.898, 13.535, 8.149], [7.703, 6.981, 5.343], [8.08, 0.852, 13.343], [4.417, 10.818, 10.551], [8.516, 8.062, 2.28], [0.085, 10.601, 6.477], [12.663, 9.408, 3.767], [4.167, 10.536, 4.953], [4.81, 13.496, 5.962], [2.712, 4.527, 1.659], [1.908, 3.868, 7.474], [12.785, 0.511, 12.527], [1.591, 9.83, 12.423], [10.272, 1.857, 4.307], [4.255, 2.359, 10.557], [11.918, 1.124, 6.821]], "S": [[2.099, 11.936, 1.45], [11.519, 0.588, 0.757], [4.703, 12.735, 9.193], [9.463, 3.663, 5.429], [6.456, 7.011, 2.451], [13.596, 9.164, 10.932], [13.041, 11.923, 12.776], [3.163, 1.498, 1.823], [13.472, 0.158, 5.508], [1.128, 1.107, 13.282], [11.82, 9.756, 7.321], [8.559, 12.306, 0.213], [5.246, 11.576, 13.665], [10.501, 9.714, 12.092], [10.889, 12.845, 7.405], [4.353, 4.19, 3.242], [13.227, 6.082, 2.475], [3.97, 4.412, 13.431], [3.138, 8.242, 11.905], [13.415, 1.421, 8.515], [3.85, 9.512, 8.737], [6.06, 11.747, 5.266], [2.439, 11.587, 11.298], [1.111, 9.161, 3.006], [1.127, 8.593, 6.785], [0.477, 4.534, 13.238], [5.013, 2.975, 8.471], [10.522, 6.987, 10.086], [8.786, 8.719, 4.43], [3.307, 5.553, 6.831], [2.125, 3.122, 10.651], [8.575, 7.307, 7.433], [5.759, 8.033, 5.935], [7.394, 8.444, 11.024], [9.439, 2.03, 8.679], [2.886, 6.795, 1.791], [0.677, 4.001, 5.552], [7.88, 0.646, 6.231], [12.023, 2.936, 3.33], [7.744, 4.891, 10.7], [11.42, 8.994, 1.906], [7.292, 10.489, 8.133], [0.843, 11.799, 8.246], [4.615, 6.15, 10.108], [6.917, 7.58, 12.806], [9.541, 6.008, 2.377], [6.185, 1.147, 0.825], [6.911, 0.165, 11.492], [9.579, 11.931, 3.283], [5.468, 1.391, 4.403], [2.973, 12.556, 4.914], [9.072, 10.29, 9.11], [11.148, 3.938, 11.003], [11.549, 6.525, 13.325], [7.892, 11.793, 2.047], [9.086, 2.152, 2.328], [0.322, 5.105, 8.552], [7.346, 4.32, 0.198], [4.465, 10.018, 2.763], [11.911, 6.567, 6.161], [12.697, 11.619, 3.271], [3.263, 0.433, 9.705]]}}, "structure_relaxed_by_dft": {"cubic_cell_side_angstrom": 13.74, "positions_angstrom": {"As": [[1.332, 7.002, 3.492], [5.05, 0.132, 13.078], [12.629, 4.533, 6.771], [11.315, 2.719, 1.26], [11.07, 11.271, 1.749], [13.667, 6.67, 0.344], [1.27, 0.169, 7.247], [7.505, 4.986, 2.411], [9.711, 4.903, 9.614], [3.567, 2.201, 3.845], [8.196, 2.776, 7.016], [6.668, 8.483, 8.146], [12.219, 10.877, 11.147], [8.612, 10.502, 11.381], [1.316, 0.372, 1.723], [8.413, 5.89, 12.752], [2.98, 7.736, 9.821], [2.267, 5.087, 12.032], [13.046, 7.774, 7.828], [4.29, 12.193, 2.068], [12.232, 5.932, 11.306], [5.198, 5.26, 8.22], [9.07, 13.601, 8.203], [7.661, 7.081, 5.426], [8.097, 0.944, 13.322], [4.4, 10.932, 10.624], [8.451, 8.09, 2.297], [0.106, 10.61, 6.541], [12.7, 9.465, 3.804], [4.092, 10.647, 5.041], [4.83, 13.649, 6.01], [2.714, 4.548, 1.632], [1.92, 3.885, 7.482], [12.888, 0.327, 12.635], [1.632, 9.875, 12.514], [10.247, 1.821, 4.168], [4.225, 2.404, 10.64], [12.003, 1.022, 6.658]], "S": [[2.081, 11.996, 1.506], [11.713, 0.487, 0.836], [4.627, 12.868, 9.244], [9.418, 3.61, 5.299], [6.419, 6.997, 2.548], [13.726, 9.149, 11.041], [13.176, 11.821, 13.013], [3.302, 1.46, 1.685], [13.643, 0.045, 5.449], [1.165, 1.047, 13.276], [11.97, 9.755, 7.529], [8.611, 12.481, 0.185], [5.276, 11.7, 0.081], [10.587, 9.653, 12.168], [10.954, 12.816, 7.273], [4.388, 4.198, 3.163], [13.242, 6.042, 2.47], [3.942, 4.487, 13.446], [3.257, 8.345, 12.013], [13.403, 1.385, 8.4], [3.827, 9.609, 8.81], [6.013, 11.797, 5.481], [2.421, 11.674, 11.389], [1.027, 9.173, 2.923], [1.193, 8.628, 6.835], [0.442, 4.536, 13.298], [5.105, 3.011, 8.611], [10.59, 6.939, 10.068], [8.715, 8.799, 4.438], [3.31, 5.632, 7.017], [2.152, 3.287, 10.57], [8.594, 7.456, 7.473], [5.729, 8.142, 6.09], [7.432, 8.518, 11.155], [9.722, 2.033, 8.574], [2.809, 6.813, 1.765], [0.752, 4.037, 5.523], [7.887, 0.612, 6.369], [12.137, 2.843, 3.387], [7.771, 4.881, 10.804], [11.382, 8.989, 1.994], [7.499, 10.72, 8.158], [0.956, 11.863, 8.228], [4.716, 6.263, 10.228], [6.861, 7.621, 12.881], [9.511, 6.053, 2.367], [6.312, 1.203, 0.906], [6.768, 0.23, 11.58], [9.561, 12.058, 3.272], [5.576, 1.383, 4.371], [2.999, 12.704, 4.943], [9.192, 10.251, 9.194], [11.192, 3.924, 11.045], [11.524, 6.475, 13.403], [7.902, 11.979, 2.003], [9.251, 2.322, 2.128], [0.239, 5.009, 8.551], [7.262, 4.39, 0.202], [4.477, 10.083, 2.864], [12.023, 6.619, 6.121], [12.701, 11.672, 3.265], [3.201, 0.478, 9.82]]}}, "run_times": ["melt and quench on a learned NEP in LAMMPS, and an anneal on PET-MAD-S 1.6, 6 runs (100 atoms): 1,038 to 1,188 s each on 4 vCPUs (AMD EPYC).", "r²SCAN+rVV10 relaxation in VASP, 6 runs (100 atoms): 292 to 2,108 s each on 16 vCPUs (AMD EPYC, Intel Xeon).", "r²SCAN response to a field in VASP, 3 runs (100 atoms): 864 to 2,377 s each on 16 vCPUs (AMD EPYC, Intel Xeon).", "r²SCAN+rVV10 force constants in VASP, with no result: 336 s on 16 vCPUs (AMD EPYC).", "r²SCAN+rVV10 elastic constants in VASP, with no result, 2 runs: 242 to 657 s each on 16 vCPUs (AMD EPYC).", "HSE06 levels in VASP, 4 runs (100 atoms): 161 to 444 s each on 16 vCPUs (AMD EPYC, Intel Xeon).", "r²SCAN optical spectrum in VASP, 4 runs (100 atoms): 375 to 690 s each on 16 vCPUs (Intel Xeon).", "r²SCAN+rVV10 force constants in VASP, 2 runs (100 atoms): 428 to 541 s each on 16 vCPUs (AMD EPYC, Intel Xeon).", "r²SCAN+rVV10 elastic constants in VASP, 4 runs (100 atoms): 637 to 1,098 s each on 16 vCPUs (AMD EPYC, Intel Xeon).", "r²SCAN response to a field in VASP, with no result: 77 s on 16 vCPUs (Intel Xeon)."]}